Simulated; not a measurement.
{"formula": "Ca2CrNbO6", "space_group": "P2_1/c", "property": "refractive index and optical absorption", "method": {"name": "r²SCAN+U by independent particles, moved to HSE06's gap, without excitons, local fields, phonons or spin–orbit coupling", "program": "dft", "known_error": "We have no test on magnets, and in our tests on 54 other crystals with direct gaps over 1.2 eV, it missed the refractive index measured below the gap by 3% on average."}, "notes": ["In a magnet one shift for all transitions is crude, and those within an ion's own shell, which colour many such crystals, are missing.", "The onsets share the error of HSE06's gap. In our tests on 44 magnetic insulators of 3d metals, HSE06 missed the measured gap, mostly an edge of absorption, by 0.7 eV on average, and was usually too wide.", "Coordinates of k are in the reciprocal axes of the conventional cell.", "The remaining notes are on the crystal's structure and ground state.", "In our tests on oxides, the gap in r²SCAN with a U missed measured ones by 0.5 eV on average, and was about as often too wide as too narrow.", "r²SCAN+U can choose the wrong magnetic order, or give one to a crystal that really has none."], "values": {"refractive_index_at_long_wavelengths": 2.15, "electronic_permittivity": 4.61, "refractive_index_at_589_nm": 2.21, "refractive_index_at_589_nm_by_polarisation": {"at 14° from c": 2.2, "at 49° from a": 2.21, "along b": 2.22}, "birefringence_at_long_wavelengths": 0.01, "birefringence_at_589_nm": 0.011, "abbe_number": 25, "onset_of_direct_absorption_at_1_per_μm_eV": 4.2, "onset_above_band_gap_eV": 0.52, "onset_of_direct_absorption_at_10_per_μm_eV": 4.57, "direct_absorption_at_589_nm_per_μm": 0, "efficiency_of_an_ideal_solar_cell_0.5_μm_thick_by_direct_absorption_percent": 0.0}, "structure": {"cell": {"a": 5.403, "b": 5.518, "c": 9.389, "beta": 124.92}, "sites": [["Ca", "4e", 0.238, 0.0463, 0.7486], ["Cr", "2a", 0, 0, 0], ["Nb", "2d", 0.5, 0, 0.5], ["O", "4e", 0.1636, 0.2072, 0.4573], ["O", "4e", 0.249, 0.7086, 0.455], ["O", "4e", 0.3341, 0.0235, 0.25]], "relaxed_in": "r²SCAN+U (U = 1 eV on Cr)", "starting_structure": "a calculated one from the Open Quantum Materials Database"}, "ground_state": {"method": "r²SCAN+U", "program": "dft", "energy_above_hull_meV_per_atom": 0, "magnetic_order": "antiferromagnetic"}, "notes_on_the_results": {"notes": ["Every transition is moved up by 1.27 eV, which makes the least direct gap 3.79 eV, as in HSE06. The band gap in HSE06 is 3.68 eV, and without phonons nothing is absorbed between the two.", "The transition across r²SCAN+U's least direct gap, at the zone-boundary point k = (0.5, 0.5, −0.5), is forbidden or nearly so: its Kane energy 2|p|²/m is under 0.01 eV. The first transition at that point whose mean Kane energy is 1 eV or more lies 1.59 eV higher.", "Direct absorption that is under 1 per μm, but can still matter in a thick piece, begins at the least direct gap of 3.79 eV.", "Some polarisation reaches 1 per μm at 4.16 eV, and at 4.26 eV all of them do, a spread of 0.09 eV.", "Up to 11 eV, the mean ε₂, smoothed, has peaks of 3.6 at 4.8 eV, 7.5 at 6.4 eV and 5.1 at 10.1 eV."]}, "run_times": {"this_property": ["HSE06 single point with band energies (20 atoms, 36 k-points, bands at 6 k-points, spin-polarised): 5.8 min on 16 vCPUs (AMD EPYC).", "r²SCAN+U single point with independent-particle optics, 2 runs (20 atoms, 200 k-points, spin-polarised): 71 s (1 k-point for the optics, 70 empty bands) and 19 min (94 empty bands) on 16 vCPUs (AMD EPYC).", "Together these used 6.9 vCPU-hours."]}}